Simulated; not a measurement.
{"film": "Ir", "face": "Ir(111)", "precursor": "Ir(MeCp)(chd)", "co_reactants": ["N2O"], "abbreviations": {"MeCpH": "1-methylcyclopentadiene, C6H8", "MeCp": "methylcyclopentadienyl, C6H7", "chd": "1,3-cyclohexadiene, C6H8", "C6H6": "benzene, C6H6"}, "about": "A calculated cycle of thermal atomic layer deposition (ALD), in growth on one face of the film itself, so it says nothing of nucleation on another material. Its values are calculated, and use a measurement only where they say so. The precursor and the process may never have been tried, and volatility wasn't calculated. * marks an adsorbed species, (g) a gas and (s) a solid. Formulas show which atoms are joined, and no multiple bonds.", "caveat": "In rev-vdW-DF2's tests of this slab with Cl, CO and an adatom, a finer k-mesh than the energies' moved an energy of adsorption by up to 0.02 eV (1.0%), a wider cell (where the site was the same) by 0.05 eV (2.3%), and more held layers by 0.06 eV (2.9%), where the percentages are of those energies' mean size.", "series": ["Thermal ALD on Ir(111) with N2O, in which the metal's precursor changes", "Thermal ALD on Ir(111) from Ir(MeCp)(chd), in which the co-reactant changes", "Thermal ALD from Ir(MeCp)(chd) and N2O, in which the film or its face changes"], "conditions": "Ir(MeCp)(chd) at 10 Pa for 2 s, then N2O at 100 Pa for 10 s, each followed by 5 s in vacuum.", "method": {"slab": "The slab was cut from the crystal at rev-vdW-DF2's lattice (a = 3.859 Å), and is 11.1 Å thick, with its lowest 67% of atoms held.", "dft": "Plane-wave PAW DFT in our DFT code. Each adsorbed fragment and each step was calculated alone on a slab about 11 to 14 Å wide. Learned potentials proposed poses and paths, and rev-vdW-DF2 gave the structures and the adsorbates' harmonic vibrations. r²SCAN+rVV10, optB88-vdW and RPBE are single points on those. optB88-vdW is close kin to rev-vdW-DF2, so their agreement shows little. RPBE has no dispersion, and can leave a molecule unbound on those structures, which acts as a false barrier to its landing, so its kinetics means little for bulky precursors.", "network": "The steps were listed by rule: the loss of each ligand, the scissions of small fragments, chosen transfers of H and of ligands, and the ways to volatile products. A step outside that list may be faster. A metal complex or silane that any of our cycles doses is taken only in the pose in which it lands, even where a step makes it on the face. Some have a form that is lower by 0.2 to about 2 eV, so such a step can be far too slow. A larger ligand breaks down only by the one or two routes that a rough search with the learned potential PET-MAD found easiest, and takes H in one order. That choice matters: for one Ru precursor, adding other cycles' carbon fragments cut the growth 7 to 600 times, and the precursor's own deposition thousands of times.", "rates": "Harmonic transition-state theory, on the adsorbates' own modes less a saddle's lowest, with those under 50 cm⁻¹ raised to that, and ideal gases with their full entropy. There's no tunnelling, and equivalent paths count once. Diffusion and a molecule's landing in its adsorbed state are assumed to have no barrier. An atom joins or leaves a solid, with no barrier, as a bare adatom. On a flat face a lone one usually lies well above the solid, so the last ligand may leave more easily at a real step or island. A metal atom can also do so with one of the face's O, as at a kink, and in a further run with one halogen. Either can give etching, which may or may not be real. Where DFT's layers of a compound film's own elements, or of Al or Zn, gather into islands, atoms also pass straight between those and the solids, which can speed etching as well as growth, though a step's values are a lone adatom's. Other atoms first have to leave theirs.", "simulation": "Our own mean-field rate equations, with 15 sites a nm² and nothing fitted to measurements, ran from the clean face for up to 100 cycles. Residues can go on building up for thousands, so even a growth that isn't marked as still changing may later fall, or stop. By-products never return, one with a metal, Si or B but no C or H leaves no faster than its vapour pressure in that functional allows (where it isn't also a reactant, and the calculated solids and 100 Pa of O2 can make it up; RPBE's is often many powers of ten above the others', and can give false etching), and the face keeps its structure. In a cycle, residues stay on top and block the face, and a solid that their chemical potentials favour is only noted. The precursor was also run by itself, on the steps that all its cycles on this face share, and once more with its metal's carbides, nitrides, oxides and phosphides free to grow and one atomic layer of the film within reach. Any carbon of its own can also become graphite, with no barrier, in a third such run, and in no other. In those three its own O, and its N except on a nitride, are crowded as its other fragments are. No other solid has a surface of its own, so the model can miss the growth of an oxide that ends a real window. The cycles ended sooner only where they repeated exactly, or were very slow to integrate. Any others are marked as still changing if their deposit varied by over 5% plus 0.005 atoms a nm² in the last 30, unless they swing. A swing's mean can depend on the time steps. Bare foreign adatoms that are under 1e-20 a site name no solid, unless the face also holds islands of them, or bare carbon chains.", "crowding": "A fragment's binding weakens as in DFT's layers of it, or of one with the same two or more atoms other than H, and steeply beyond the densest, which a small cell can make too sharp for a large ligand. Any other, and NH3, is raised by the layer's spreading pressure times its van der Waals footprint, and if it's volatile by at most its binding. Any attraction in DFT's layers is left out, unless single atoms gather into islands. A gas with a calculated vapour pressure counts as volatile above 1e-4 Pa, a sharp switch that can itself start or stop the growth. Only this cycle's own layers lend their curves, so another cycle on this face may crowd the same fragment differently. A molecule that may lie on top of the layer takes almost no room, so one that evaporates slowly can pile up past a layer. A metal complex's saddle is raised as its reactants are, and any other by the mean of its two sides. There are no hydrogen bonds between unlike species, so NH3 and H2O are hindered too much. In 5678 of our rev-vdW-DF2 calculations of a fragment or a saddle in a layer of another, made after this rule was chosen, the mean rise was 0.52 eV, and 0.80 eV by this rule, whose mean error was 0.50 eV (77% of the rises' mean size). 40% of those layers were of O, CO, Cl or F, and 75% on pure metals. A full layer can jam, since a step's products need their whole size in it, which can give a false lack of growth. Growth can be very sensitive to those sizes: making one residue 7% smaller cut one cycle's a hundredfold, and giving fragments that differ only in H their own sizes, in place of one, moved some onsets by over 200 K, in several functionals alike. The model also assumes that H crowds only H, that bare metal atoms crowd only each other, that a co-reactant's own O, N, halogen, Si, B, Al or Zn species crowd only each other (but for O beside a halide or oxide precursor), and that all the rest crowd each other. In DFT's layers those groups do crowd each other. The assumption stands in for a real layer's defects and for reactions on top of it, so the groups' amounts can add up to more than a real face holds. One further run has a single group. Where a layer was calculated in two cells, and its lone fragment binds more strongly in the wider one than in the narrower, that gain counts as part of the crowding here, also for the fragments that take its curve, and so isn't in the printed steps."}, "checks_against_measurements": ["This model missed our pass mark against published processes (70% of each outcome right, and temperatures within 50 K, better than guessing their median and 75% in order). So did an earlier version, whose cases guided its changes. It ran at its own doses, on flat faces, and is fitted to no case, but wasn't built blind to any. Growth counted, self-limited or not, at any temperature that the paper tried, unless one foreign solid stayed favoured. The figures are rev-vdW-DF2's. Its new cases are too few for a pass. Of 6 processes that grew the metal, it grew it in 3, but all of those are just old cases with one more dose. In 6 that grew an oxide or a nitride, it grew no metal, but nothing else either. For 7 precursors, its temperatures of decomposition were a mean 219 K from the published ones (42% of the absolute temperature; +162 K with its sign), or 120 K (23%; +40 K) if their carbon can become graphite, against 85 K for guessing their median. Many of the published ones are only upper bounds, and one is disputed. On the old cases, which are no test of the changes, it grew the metal in 19 of the 24 that did (RPBE in 4, and rev-vdW-DF2 in 2 if every adsorbate crowds every other), and wrongly in 3 of the 11 that didn't. It was off by 78 K (16%; +58 K) in 18 lowest reported temperatures of growth, against 47 K for guessing, and by 267 K (50%; +255 K) in 8 of decomposition, or 126 K (24%; +37 K) with graphite, against 86 K. Temperatures outside 50 to 650 °C count as those ends, and without graphite 9 of the 15 precursors didn't decompose below 650 °C. Most of the processes that grew the metal burn the ligands of Ru, Rh or Ir, and none confirms the model's growth from a chloride, or of a silicide or an aluminide.", "Against the tabulated enthalpies of 26 whole reactions of 12 precursors (halides, carbonyls and RuO₄), for each molecule of precursor, the mean absolute error was 1.57 eV (47% of the mean size) in rev-vdW-DF2, 1.59 (47%) in r²SCAN+rVV10, 1.94 (57%) in optB88-vdW and 1.76 (52%) in RPBE. Every one was too far uphill in every method, so the methods' spread doesn't show this error. VASP repeated three of them in all but RPBE, and was a further 0.05 to 0.36 eV uphill (2% to 13% of the error). In rev-vdW-DF2, 93 differences between them of over 0.3 eV (5.1 on average) were 15% off, and 95% had the right sign. So rev-vdW-DF2 missed our pass mark (0.5 eV and 15%). For 3 that burn two precursors' ligands, the mean absolute error was 5.53 eV (8.9% of the mean size) in rev-vdW-DF2, 4.46 (7.1%) in r²SCAN+rVV10, 5.67 (9.1%) in optB88-vdW and 4.88 (7.8%) in RPBE. So rev-vdW-DF2 missed our pass mark (the same).", "Against 15 barriers of small molecules on Ru, Rh, Ir and NiAl, derived from measurements (three are those of functionals that match molecular beams, one of them RPBE), the mean absolute error was 0.41 eV (46% of the mean size) in rev-vdW-DF2, 0.50 (55%) in r²SCAN+rVV10, 0.35 (39%) in optB88-vdW and 0.16 (18%) in RPBE. On average rev-vdW-DF2 put the 7 from the gas 0.56 eV (77%) too low, the 5 splittings on the surface 0.29 eV (31%) too low and the 3 recombinations 0.28 eV (22%) too high. In rev-vdW-DF2, 29 differences between them of over 0.2 eV (0.87 on average) were 58% off, and 86% had the right sign. So rev-vdW-DF2 missed our pass mark (0.2 eV and 25%, with differences under 50% off and 85% right in sign). RPBE met it. Trends between faces are barely tested. No measured case had a halogen, a precursor or a large ligand, or was on Mo or a silicide.", "Against 9 binding energies of H, O and small molecules on Ru, Rh and Ir, derived from measurements, the mean absolute error was 0.33 eV (29% of the mean size) in rev-vdW-DF2, 0.49 (43%) in r²SCAN+rVV10, 0.33 (29%) in optB88-vdW and 0.29 (25%) in RPBE. In rev-vdW-DF2, all of them were too strong. RPBE's error is mostly that of NH₃ and two alkanes, which it binds too weakly or not at all. In rev-vdW-DF2, 7 differences between them of over 0.2 eV (0.61 on average) were 25% off, and 100% had the right sign. So rev-vdW-DF2 missed our pass mark (0.2 eV and 25%, with differences under 50% off and 85% right in sign). Trends between faces are barely tested. No measured case had a halogen, a precursor or a large ligand, or was on Mo or a compound."], "this_network": {"fragments": 117, "steps": {"with a saddle": 195, "with no saddle on their lowest proposed path": 1, "with an estimated top": 7, "left out for want of a value": 1}, "layers": 18, "left_out": ["CH3CH* + O* → CH3C* + OH*"]}, "how_steps_are_given": "Each functional's list is the reaction energy and the barrier (electronic, in eV), and log10 of the rate constant per second at 200, 300 and 400 °C. All are for the bare face, and count from reactants that lie apart, so crowding changes them. A rate is the constant times each reactant's coverage, and a landing's is for one site at its dose's pressure. The bonds and the prefactor are rev-vdW-DF2's, and the prefactor goes with the electronic barrier at 300 °C. The lists of fastest steps rank only scissions, chosen transfers and desorption, and not additions or most other reverse steps, which may be faster.", "cycle": {"simulation": "rev-vdW-DF2's at 350 °C", "outcome": "self-limited growth", "its last cycle's balance for each Ir atom, to two figures, without traces but with side reactions, which an endless supply of gas can make huge": "1.3 Ir(MeCp)(chd)(g) + 36 N2O(g) → Ir(s) + 0.28 IrO3(g) + 0.3 C6H6(g) + 14 CO2(g) + 0.046 CO(g) + 2.2 H2(g) + 36 N2(g) + 0.69 O2(g) + 6.5 H2O(g)", "route": "One closed route along that cycle's net flows, for one unit of Ir. Others run beside it, so its net reaction needn't be the balance.", "net": {"reaction": "Ir(MeCp)(chd)(g) + 63/2 N2O(g) → Ir(s) + 12 CO2(g) + 63/2 N2(g) + 15/2 H2O(g)", "electronic energy, and free energy at 200, 300 and 400 °C with each gas at 1 bar, in eV": {"rev-vdW-DF2": [-74.89, -89.63, -92.41, -95.25], "r²SCAN+rVV10": [-78.57, -93.31, -96.1, -98.94], "optB88-vdW": [-77.66, -92.41, -95.19, -98.03], "RPBE": [-77.59, -92.34, -95.12, -97.96]}, "agreement": "The functionals agree on the sign at 300 °C, where they differ by up to 3.69 eV, or 4% of its mean size.", "by_other_methods": {"about": "Enthalpy at 298 K, partly from measurement. The gases and the solid's free atoms are in each method, in Gaussians, with rev-vdW-DF2's vibrations. The atoms condense by their elements' measured enthalpies of sublimation (CRC Handbook, 2000), and a compound forms from its elements in rev-vdW-DF2. It has no spin–orbit coupling, whose lowering of a heavy atom would put deposition further downhill. No rate or simulation uses it. Against the tabulated enthalpies of 12 reductions of gaseous halides and oxides by H₂, the mean absolute error was 0.46 eV (20% of the mean size) in ωB97M-V, 0.55 (23%) in ωB97M(2) and 0.35 (15%) in CCSD(T). So ωB97M-V missed our pass mark (0.5 eV and 15%). On the 26 reactions by which the slabs' methods were checked, the mean absolute error was 0.72 eV (21% of the mean size) in ωB97M-V, 0.85 (25%) in ωB97M(2) and 0.32 (9.4%) in CCSD(T). On the 3 that burn ligands, the mean absolute error was 1.68 eV (2.7% of the mean size) in ωB97M-V, 1.68 (2.7%) in ωB97M(2) and 0.32 (2.1%) in CCSD(T) (on the 1 that gave a value). No scored case had Rh or Ir.", "enthalpy_at_25_°C_eV": {"CCSD(T)": -97.88, "ωB97M-V": -97.76, "ωB97M(2)": -95.88}}}, "doses": [{"dose": "Ir(MeCp)(chd)", "sum": "Ir(MeCp)(chd)(g) + 9/2 O* → Ir(s) + 2 CCHCHCHC* + 9/2 H2O(g) + 2 C*", "steps": [{"step": "Ir(MeCp)(chd)(g) → Ir(MeCp)(chd)*", "rev-vdW-DF2": [-1.18, 0.0, 3.6, 3.6, 3.6], "r²SCAN+rVV10": [-1.57, 0.0, 3.6, 3.6, 3.6], "optB88-vdW": [-1.26, 0.0, 3.6, 3.6, 3.6], "RPBE": [0.53, 0.53, -7.6, -6.5, -5.7]}, {"step": "Ir(MeCp)(chd)* → Ir(chd)* + (MeCp)*", "note": "Its top isn't a converged saddle, but is held where a learned potential's was.", "rev-vdW-DF2": [-2.94, 0.32, 9.7, 10.1, 10.4], "r²SCAN+rVV10": [-3.18, 0.25, 10.5, 10.8, 11.0], "optB88-vdW": [-2.81, 0.43, 8.5, 9.1, 9.6], "RPBE": [-2.25, 1.01, 2.3, 4.0, 5.2], "log10_prefactor": 12.9}, {"step": "Ir(chd)* → Ir(cyclo[CH2CHCHCHCHCH])* + H*", "rev-vdW-DF2": [-0.08, 0.57, 8.1, 8.8, 9.4], "r²SCAN+rVV10": [-0.14, 0.59, 7.8, 8.7, 9.2], "optB88-vdW": [-0.04, 0.58, 8.0, 8.8, 9.3], "RPBE": [0.04, 0.87, 4.9, 6.2, 7.2], "bonds_at_the_saddle": "C–H 1.53 Å", "log10_prefactor": 13.9}, {"step": "Ir(cyclo[CH2CHCHCHCHCH])* → Ir* + cyclo[CH2CHCHCHCHCH]*", "rev-vdW-DF2": [0.1, 0.68, 4.5, 5.6, 6.4], "r²SCAN+rVV10": [0.0, 0.62, 5.2, 6.2, 6.9], "optB88-vdW": [0.19, 0.78, 3.5, 4.8, 5.7], "RPBE": [0.91, 1.55, -4.7, -2.0, -0.1], "bonds_at_the_saddle": "Ir–C 2.31 Å", "log10_prefactor": 11.6}, {"step": "cyclo[CH2CHCHCHCHCH]* → C6H6* + H*", "rev-vdW-DF2": [-0.47, 0.44, 9.3, 9.9, 10.4], "r²SCAN+rVV10": [-0.54, 0.41, 9.6, 10.2, 10.6], "optB88-vdW": [-0.41, 0.54, 8.2, 9.0, 9.6], "RPBE": [-0.35, 0.55, 8.1, 9.0, 9.6], "bonds_at_the_saddle": "C–H 1.50 Å", "log10_prefactor": 13.8}, {"step": "(MeCp)* → cyclo[C(CH2)CHCHCHCH]* + H*", "rev-vdW-DF2": [-0.49, 0.51, 9.1, 9.9, 10.4], "r²SCAN+rVV10": [-0.62, 0.43, 9.9, 10.5, 11.0], "optB88-vdW": [-0.43, 0.61, 8.0, 9.0, 9.6], "RPBE": [-0.32, 0.66, 7.5, 8.5, 9.3], "bonds_at_the_saddle": "C–H 1.38 Å", "log10_prefactor": 14.3}, {"step": "cyclo[C(CH2)CHCHCHCH]* → cyclo[C(CH)CHCHCHCH]* + H*", "rev-vdW-DF2": [0.59, 1.1, 2.6, 4.4, 5.7], "r²SCAN+rVV10": [0.54, 1.11, 2.6, 4.4, 5.7], "optB88-vdW": [0.68, 1.21, 1.4, 3.4, 4.9], "RPBE": [0.67, 1.19, 1.7, 3.7, 5.1], "bonds_at_the_saddle": "C–H 1.51 Å", "log10_prefactor": 14.1}, {"step": "C6H6* → cyclo[CCHCHCHCHCH]* + H*", "rev-vdW-DF2": [0.56, 1.2, 2.2, 4.2, 5.7], "r²SCAN+rVV10": [0.47, 1.16, 2.6, 4.5, 5.9], "optB88-vdW": [0.62, 1.29, 1.2, 3.4, 4.9], "RPBE": [0.6, 1.26, 1.6, 3.7, 5.2], "bonds_at_the_saddle": "C–H 1.58 Å", "log10_prefactor": 14.7}, {"step": "cyclo[C(CH)CHCHCHCH]* → cyclo[C(C)CHCHCHCH]* + H*", "rev-vdW-DF2": [0.02, 0.63, 7.7, 8.7, 9.4], "r²SCAN+rVV10": [-0.04, 0.61, 8.0, 8.9, 9.6], "optB88-vdW": [0.08, 0.71, 6.9, 8.0, 8.8], "RPBE": [0.07, 0.69, 7.1, 8.2, 9.0], "bonds_at_the_saddle": "C–H 1.49 Å", "log10_prefactor": 14.3}, {"step": "cyclo[CCHCHCHCHCH]* → cyclo[CCCHCHCHCH]* + H*", "rev-vdW-DF2": [0.26, 1.01, 3.8, 5.6, 6.9], "r²SCAN+rVV10": [0.37, 1.17, 2.1, 4.2, 5.7], "optB88-vdW": [0.09, 0.84, 5.6, 7.1, 8.1], "RPBE": [-0.25, 0.51, 9.1, 10.0, 10.7], "bonds_at_the_saddle": "C–H 1.23 Å", "log10_prefactor": 14.5}, {"step": "cyclo[CCCHCHCHCH]* → CCHCHCHCHC*", "rev-vdW-DF2": [-0.6, 1.0, 3.3, 5.1, 6.3], "r²SCAN+rVV10": [-0.85, 1.04, 2.9, 4.7, 6.0], "optB88-vdW": [-0.36, 1.08, 2.5, 4.4, 5.7], "RPBE": [-0.09, 1.03, 3.0, 4.8, 6.1], "bonds_at_the_saddle": "C–C 1.85 Å", "log10_prefactor": 13.9}, {"step": "cyclo[C(C)CHCHCHCH]* → cyclo[C(C)CCHCHCH]* + H*", "rev-vdW-DF2": [0.34, 0.98, 4.6, 6.3, 7.4], "r²SCAN+rVV10": [0.34, 1.02, 4.2, 5.9, 7.1], "optB88-vdW": [0.28, 0.96, 4.9, 6.5, 7.6], "RPBE": [0.17, 0.84, 6.1, 7.5, 8.5], "bonds_at_the_saddle": "C–H 1.47 Å", "log10_prefactor": 14.9}, {"step": "cyclo[C(C)CCHCHCH]* → CCHCHCHCC*", "rev-vdW-DF2": [-0.29, 0.95, 4.1, 5.8, 7.0], "r²SCAN+rVV10": [-0.3, 1.03, 3.2, 5.1, 6.4], "optB88-vdW": [-0.37, 0.93, 4.3, 6.0, 7.2], "RPBE": [-0.51, 0.8, 5.7, 7.1, 8.2], "bonds_at_the_saddle": "C–C 1.96 Å", "log10_prefactor": 14.2}, {"step": "CCHCHCHCHC* → CCHCHCHCC* + H*", "rev-vdW-DF2": [0.47, 1.58, -1.3, 1.4, 3.4], "r²SCAN+rVV10": [0.55, 1.74, -3.0, 0.0, 2.2], "optB88-vdW": [0.34, 1.5, -0.5, 2.1, 4.0], "RPBE": [0.12, 1.29, 1.7, 4.0, 5.5], "bonds_at_the_saddle": "C–H 1.41 Å", "log10_prefactor": 15.3}, {"step": "CCHCHCHCC* → CCHCHCHC* + C*", "times": "2", "rev-vdW-DF2": [-0.56, 0.9, 4.0, 5.6, 6.7], "r²SCAN+rVV10": [-0.75, 0.92, 3.8, 5.4, 6.6], "optB88-vdW": [-0.4, 1.0, 3.0, 4.8, 6.0], "RPBE": [-0.23, 1.04, 2.5, 4.4, 5.7], "bonds_at_the_saddle": "C–C 1.92 Å", "log10_prefactor": 13.5}, {"step": "Ir* → Ir(s)", "reaction_energy_eV": {"rev-vdW-DF2": -1.83, "r²SCAN+rVV10": -1.93, "optB88-vdW": -1.73, "RPBE": -1.72}}, {"step": "H* + O* → OH*", "times": "9", "rev-vdW-DF2": [0.26, 1.18, 1.0, 3.1, 4.6], "r²SCAN+rVV10": [0.29, 1.33, -0.6, 1.8, 3.5], "optB88-vdW": [0.25, 1.21, 0.7, 2.9, 4.4], "RPBE": [0.2, 1.17, 1.1, 3.2, 4.7], "bonds_at_the_saddle": "O–H 1.43 Å", "log10_prefactor": 13.5}, {"step": "2 OH* → H2O* + O*", "times": "9/2", "rev-vdW-DF2": [-0.49, 0.0, 13.0, 13.1, 13.1], "r²SCAN+rVV10": [-0.47, 0.0, 13.0, 13.1, 13.1], "optB88-vdW": [-0.48, 0.0, 13.0, 13.1, 13.1], "RPBE": [-0.58, 0.0, 13.0, 13.1, 13.1], "bonds_at_the_saddle": "O–H 1.23 Å, H–O 1.20 Å", "log10_prefactor": 13.1}, {"step": "H2O* → H2O(g)", "times": "9/2", "rev-vdW-DF2": [0.53, 0.53, 10.0, 10.8, 11.3], "r²SCAN+rVV10": [0.7, 0.7, 8.2, 9.3, 10.1], "optB88-vdW": [0.52, 0.52, 10.1, 10.9, 11.4], "RPBE": [0.08, 0.08, 13.0, 13.1, 13.1], "log10_prefactor": 15.5}]}, {"dose": "N2O", "sum": "2 CCHCHCHC* + 63/2 N2O(g) + 2 C* → 12 CO2(g) + 63/2 N2(g) + 3 H2O(g) + 9/2 O*", "steps": [{"step": "N2O(g) → N2O*", "times": "63/2", "rev-vdW-DF2": [-0.56, 0.0, 5.1, 5.0, 5.0], "r²SCAN+rVV10": [-0.74, 0.0, 5.1, 5.0, 5.0], "optB88-vdW": [-0.59, 0.0, 5.1, 5.0, 5.0], "RPBE": [0.26, 0.26, -1.1, -0.5, -0.1]}, {"step": "N2O* → N2* + O*", "times": "63/2", "rev-vdW-DF2": [-2.32, 0.03, 12.9, 12.9, 12.9], "r²SCAN+rVV10": [-2.5, 0.05, 12.7, 12.8, 12.8], "optB88-vdW": [-2.36, 0.02, 13.0, 13.0, 13.1], "RPBE": [-2.34, 0.04, 12.8, 12.9, 12.9], "bonds_at_the_saddle": "N–O 1.50 Å", "log10_prefactor": 13.2}, {"step": "N2* → N2(g)", "times": "63/2", "rev-vdW-DF2": [0.62, 0.62, 9.5, 10.5, 11.2], "r²SCAN+rVV10": [0.77, 0.77, 8.0, 9.3, 10.1], "optB88-vdW": [0.6, 0.6, 9.8, 10.8, 11.4], "RPBE": [0.18, 0.18, 13.0, 13.1, 13.1], "log10_prefactor": 16.0}, {"step": "CCHCHCHC* + O* → CCHCH(O)CHC*", "times": "2", "rev-vdW-DF2": [0.71, 1.25, -1.2, 1.1, 2.8], "r²SCAN+rVV10": [0.72, 1.4, -2.8, -0.2, 1.6], "optB88-vdW": [0.77, 1.26, -1.2, 1.1, 2.7], "RPBE": [0.76, 1.26, -1.3, 1.0, 2.7], "bonds_at_the_saddle": "C–O 2.01 Å", "log10_prefactor": 12.1}, {"step": "CCHCH(O)CHC* → CCHCHO* + CHC*", "times": "2", "rev-vdW-DF2": [0.11, 0.87, 5.2, 6.7, 7.8], "r²SCAN+rVV10": [0.01, 0.9, 4.9, 6.5, 7.6], "optB88-vdW": [0.09, 0.84, 5.5, 7.0, 8.0], "RPBE": [-0.01, 0.87, 5.2, 6.8, 7.9], "bonds_at_the_saddle": "C–C 2.26 Å", "log10_prefactor": 14.4}, {"step": "CCHCHO* → CCHCO* + H*", "times": "2", "rev-vdW-DF2": [-0.08, 0.65, 7.9, 8.9, 9.6], "r²SCAN+rVV10": [-0.07, 0.68, 7.5, 8.5, 9.3], "optB88-vdW": [-0.04, 0.71, 7.1, 8.3, 9.1], "RPBE": [-0.16, 0.56, 8.8, 9.6, 10.2], "bonds_at_the_saddle": "C–H 1.46 Å", "log10_prefactor": 14.5}, {"step": "CCHCO* → CHC* + CO*", "times": "2", "rev-vdW-DF2": [-0.43, 0.69, 6.9, 8.1, 8.9], "r²SCAN+rVV10": [-0.61, 0.68, 7.0, 8.2, 9.0], "optB88-vdW": [-0.43, 0.67, 7.1, 8.3, 9.1], "RPBE": [-0.52, 0.69, 6.9, 8.2, 9.0], "bonds_at_the_saddle": "C–C 2.06 Å", "log10_prefactor": 14.2}, {"step": "CHC* → CH* + C*", "times": "4", "rev-vdW-DF2": [-0.72, 0.72, 5.1, 6.4, 7.3], "r²SCAN+rVV10": [-0.79, 0.73, 5.1, 6.4, 7.3], "optB88-vdW": [-0.68, 0.74, 5.0, 6.3, 7.2], "RPBE": [-0.65, 0.76, 4.8, 6.1, 7.1], "bonds_at_the_saddle": "C–C 2.29 Å", "log10_prefactor": 12.8}, {"step": "CH* → C* + H*", "times": "4", "rev-vdW-DF2": [0.47, 1.1, 2.6, 4.5, 5.8], "r²SCAN+rVV10": [0.37, 1.05, 3.2, 4.9, 6.2], "optB88-vdW": [0.5, 1.17, 1.9, 3.9, 5.3], "RPBE": [0.54, 1.17, 1.9, 3.9, 5.3], "bonds_at_the_saddle": "C–H 1.53 Å", "log10_prefactor": 14.2}, {"step": "C* + O* → CO*", "times": "10", "rev-vdW-DF2": [-1.25, 1.87, -6.5, -3.0, -0.6], "r²SCAN+rVV10": [-1.18, 2.06, -8.5, -4.7, -2.0], "optB88-vdW": [-1.36, 1.87, -6.5, -3.0, -0.6], "RPBE": [-1.66, 1.83, -6.0, -2.6, -0.3], "bonds_at_the_saddle": "C–O 1.82 Å", "log10_prefactor": 13.4}, {"step": "CO* + O* → CO2*", "times": "12", "rev-vdW-DF2": [0.8, 1.28, -0.9, 1.5, 3.2], "r²SCAN+rVV10": [0.99, 1.42, -2.3, 0.4, 2.2], "optB88-vdW": [0.75, 1.3, -1.0, 1.4, 3.0], "RPBE": [0.36, 1.35, -1.5, 1.0, 2.7], "bonds_at_the_saddle": "O–C 1.76 Å", "log10_prefactor": 12.8}, {"step": "CO2* → CO2(g)", "times": "12", "rev-vdW-DF2": [0.17, 0.17, 12.3, 12.5, 12.6], "r²SCAN+rVV10": [0.26, 0.26, 11.4, 11.7, 11.9], "optB88-vdW": [0.22, 0.22, 11.8, 12.0, 12.2], "RPBE": [-0.1, 0.0, 13.0, 13.1, 13.1], "log10_prefactor": 14.0}, {"step": "H* + O* → OH*", "times": "6", "values": "as above"}, {"step": "2 OH* → H2O* + O*", "times": "3", "values": "as above"}, {"step": "H2O* → H2O(g)", "times": "3", "values": "as above"}]}]}, "competing_reactions": {"fastest_steps_of_each_reactant_and_ligand": {"Ir(MeCp)(chd)*": [{"step": "Ir(MeCp)(chd)* → Ir(chd)* + (MeCp)*", "values": "as above"}, {"step": "Ir(MeCp)(chd)* → Ir(cyclo[CH2CHCHCHCHCH])(MeCp)* + H*", "rev-vdW-DF2": [-2.83, 0.49, 8.9, 9.8, 10.4], "r²SCAN+rVV10": [-3.16, 0.63, 7.4, 8.5, 9.3], "optB88-vdW": [-2.6, 0.49, 9.0, 9.8, 10.4], "RPBE": [-1.2, 0.03, 13.0, 13.1, 13.1], "bonds_at_the_saddle": "C–H 1.60 Å", "log10_prefactor": 14.1}, {"step": "Ir(MeCp)(chd)* → Ir(cyclo[C(CH2)CHCHCHCH])(chd)* + H*", "rev-vdW-DF2": [-2.82, 0.6, 7.7, 8.8, 9.5], "r²SCAN+rVV10": [-3.1, 0.62, 7.5, 8.6, 9.3], "optB88-vdW": [-2.63, 0.71, 6.6, 7.8, 8.7], "RPBE": [-1.71, 0.58, 8.0, 9.0, 9.7], "bonds_at_the_saddle": "C–H 1.44 Å", "log10_prefactor": 14.1}, {"step": "Ir(MeCp)(chd)* → Ir(MeCp)(chd)(g)", "rev-vdW-DF2": [1.18, 1.18, 5.9, 8.1, 9.6], "r²SCAN+rVV10": [1.57, 1.57, 1.8, 4.6, 6.6], "optB88-vdW": [1.26, 1.26, 5.0, 7.3, 8.9], "RPBE": [-0.53, 0.0, 13.0, 13.1, 13.1], "log10_prefactor": 18.5}], "N2O*": [{"step": "N2O* → N2* + O*", "values": "as above"}, {"step": "N2O* → N2O(g)", "rev-vdW-DF2": [0.56, 0.56, 10.4, 11.4, 12.1], "r²SCAN+rVV10": [0.74, 0.74, 8.5, 9.8, 10.7], "optB88-vdW": [0.59, 0.59, 10.2, 11.2, 11.9], "RPBE": [-0.26, 0.0, 13.0, 13.1, 13.1], "log10_prefactor": 16.4}, {"step": "N2O* → NO* + N*", "rev-vdW-DF2": [-1.36, 0.31, 9.9, 10.4, 10.8], "r²SCAN+rVV10": [-1.42, 0.38, 9.1, 9.8, 10.3], "optB88-vdW": [-1.24, 0.37, 9.2, 9.9, 10.4], "RPBE": [-1.17, 0.33, 9.7, 10.3, 10.7], "bonds_at_the_saddle": "N–N 1.82 Å", "log10_prefactor": 13.2}], "(MeCp)*": [{"step": "(MeCp)* → cyclo[C(CH2)CHCHCHCH]* + H*", "values": "as above"}, {"step": "(MeCp)* + O* → cyclo[C(CH2)CHCHCHCH]* + OH*", "rev-vdW-DF2": [-0.23, 1.1, 2.5, 4.3, 5.6], "r²SCAN+rVV10": [-0.33, 1.15, 2.0, 3.9, 5.2], "optB88-vdW": [-0.18, 1.11, 2.4, 4.3, 5.5], "RPBE": [-0.12, 1.13, 2.2, 4.0, 5.4], "bonds_at_the_saddle": "C–H 1.46 Å, H–O 1.13 Å", "log10_prefactor": 14.0}], "chd*": [{"step": "chd* → cyclo[CH2CHCHCHCHCH]* + H*", "rev-vdW-DF2": [-0.48, 0.44, 9.2, 9.8, 10.3], "r²SCAN+rVV10": [-0.6, 0.4, 9.6, 10.2, 10.6], "optB88-vdW": [-0.42, 0.53, 8.2, 9.0, 9.6], "RPBE": [-0.35, 0.56, 7.9, 8.8, 9.4], "bonds_at_the_saddle": "C–H 1.48 Å", "log10_prefactor": 13.7}, {"step": "chd* → chd(g)", "rev-vdW-DF2": [2.53, 2.53, -7.9, -3.2, 0.0], "r²SCAN+rVV10": [2.96, 2.96, -12.5, -7.0, -3.3], "optB88-vdW": [2.38, 2.38, -6.3, -1.9, 1.1], "RPBE": [0.81, 0.81, 10.5, 11.9, 12.9], "log10_prefactor": 19.0}]}, "the_precursor_alone": {"about": "One dose and purge of the precursor on the clean face at 400 °C, in rev-vdW-DF2's simulation.", "gases_given_off_less_taken_up_per_nm2": {"H2(g)": 6.2, "Ir(MeCp)(chd)(g)": -1.7, "C6H6(g)": 0.55}, "left_on_each_nm2": {"CCHCHCHC*": 2.6, "CCHCHC*": 0.82, "C*": 0.56}, "one_of_its_routes": "Ir(MeCp)(chd)(g) → Ir(s) + C6H6(g) + CCHCHCHC* + 3 H2(g) + C*", "steps": [{"step": "Ir(MeCp)(chd)(g) → Ir(MeCp)(chd)*", "values": "as above"}, {"step": "Ir(MeCp)(chd)* → Ir(chd)* + (MeCp)*", "values": "as above"}, {"step": "Ir(chd)* → Ir(cyclo[CH2CHCHCHCHCH])* + H*", "values": "as above"}, {"step": "Ir(cyclo[CH2CHCHCHCHCH])* → Ir* + cyclo[CH2CHCHCHCHCH]*", "values": "as above"}, {"step": "cyclo[CH2CHCHCHCHCH]* → C6H6* + H*", "values": "as above"}, {"step": "(MeCp)* → cyclo[C(CH2)CHCHCHCH]* + H*", "values": "as above"}, {"step": "cyclo[C(CH2)CHCHCHCH]* → cyclo[C(CH)CHCHCHCH]* + H*", "values": "as above"}, {"step": "C6H6* → C6H6(g)", "rev-vdW-DF2": [2.29, 2.29, -6.0, -1.8, 1.1], "r²SCAN+rVV10": [2.73, 2.73, -10.8, -5.8, -2.3], "optB88-vdW": [2.04, 2.04, -3.4, 0.3, 2.9], "RPBE": [0.5, 0.5, 13.0, 13.1, 13.1], "log10_prefactor": 18.3}, {"step": "cyclo[C(CH)CHCHCHCH]* → cyclo[C(C)CHCHCHCH]* + H*", "values": "as above"}, {"step": "cyclo[C(C)CHCHCHCH]* → cyclo[C(C)CCHCHCH]* + H*", "values": "as above"}, {"step": "cyclo[C(C)CCHCHCH]* → CCHCHCHCC*", "values": "as above"}, {"step": "CCHCHCHCC* → CCHCHCHC* + C*", "values": "as above"}, {"step": "2 H* → H2*", "times": "3", "rev-vdW-DF2": [0.96, 1.01, 4.0, 6.0, 7.3], "r²SCAN+rVV10": [1.18, 1.19, 2.2, 4.4, 6.0], "optB88-vdW": [0.88, 0.95, 4.7, 6.5, 7.8], "RPBE": [0.77, 0.93, 4.9, 6.7, 7.9], "bonds_at_the_saddle": "H–H 0.76 Å", "log10_prefactor": 14.9}, {"step": "H2* → H2(g)", "times": "3", "rev-vdW-DF2": [0.05, 0.05, 11.1, 11.0, 11.0], "r²SCAN+rVV10": [0.06, 0.06, 11.0, 10.9, 10.9], "optB88-vdW": [0.06, 0.06, 11.0, 10.9, 10.9], "RPBE": [-0.02, 0.0, 11.8, 11.6, 11.5], "log10_prefactor": 11.4}, {"step": "Ir* → Ir(s)", "values": "as above"}]}, "by_thermodynamics": {"about": "Each reactant's most favourable overall reaction by itself or with the film, whatever its rate, among the calculated solids and this network's gases, by rev-vdW-DF2's free energy at 300 °C.", "Ir(MeCp)(chd)": {"reaction": "Ir(MeCp)(chd)(g) → Ir(s) + 33/4 C(s) + 15/4 CH4(g)", "electronic energy, and free energy at 200, 300 and 400 °C with each gas at 1 bar, in eV": {"rev-vdW-DF2": [-5.45, -7.22, -7.55, -7.87], "r²SCAN+rVV10": [-5.63, -7.41, -7.73, -8.05], "optB88-vdW": [-5.64, -7.41, -7.74, -8.06], "RPBE": [-4.45, -6.23, -6.56, -6.87]}, "agreement": "The functionals agree on the sign at 300 °C, where they differ by up to 1.18 eV, or 16% of its mean size."}, "N2O": {"reaction": "1/2 Ir(s) + N2O(g) → 1/2 IrO2(s) + N2(g)", "electronic energy, and free energy at 200, 300 and 400 °C with each gas at 1 bar, in eV": {"rev-vdW-DF2": [-1.68, -1.61, -1.59, -1.57], "r²SCAN+rVV10": [-1.9, -1.83, -1.81, -1.79], "optB88-vdW": [-1.89, -1.82, -1.8, -1.78], "RPBE": [-1.3, -1.23, -1.21, -1.19]}, "agreement": "The functionals agree on the sign at 300 °C, where they differ by up to 0.60 eV, or 37% of its mean size."}}, "decomposition_in_the_gas": {"method": "Single points in Gaussian bases in our DFT code, on PBE0-D3(BJ) structures, for the single steps that a search with the learned potential OrbMol-v2 found likeliest. Saddles have transition-state theory's rates, and bonds that break without one a ceiling, from rejoining at every collision. The rates are for 10 Pa of the vapour in 100 Pa of N2, and are forward ones alone, so less is lost where the products rejoin. Surfaces, chains and routes of several steps aren't counted, and can be far faster. Against 5 measured rates of silanes' and aluminium alkyls' eliminations at high pressure, the rates were off by a mean factor of 18.1 in ωB97M-V, 19.8 in PBE0-D3(BJ) and 86.0 in r²SCAN-D4. As free-energy barriers, in ωB97M-V, 8 differences between them of over 0.2 eV (0.68 on average) were 29% off, and 100% had the right sign. So ωB97M-V missed our pass mark (tenfold, with differences under 50% off and 85% right in sign). No transition metal's rate was checked, nor the slowing at low pressure. These rates aren't in the simulation.", "Ir(MeCp)(chd)": {"fastest_at_400_°C": "Ir(MeCp)(chd) → IrH(chd) + cyclo[C(CH2)CHCHCHCH]", "doubts": ["A cyclic diene can pass its hydrogens to the metal and on to another ligand, or lose them as H2, in several steps, which the total lacks."], "log10 of a ceiling on the calculated channels' forward rate per second at 200, 300 and 400 °C": {"ωB97M-V": [-22.2, -14.9, -9.7], "PBE0-D3(BJ)": [-22.1, -14.8, -9.7], "r²SCAN-D4": [-19.7, -12.8, -7.9], "ωB97M(2)": [-24.3, -16.7, -11.3], "CCSD(T)": [-21.0, -13.8, -8.8]}}, "N2O": {"fastest_at_400_°C": "N2O → N2 + O", "doubts": ["Some of these results are doubtful; see the notes after them."], "log10 of a ceiling on the calculated channels' forward rate per second at 200, 300 and 400 °C": {"ωB97M-V": [-8.2, -5.2, -3.2], "PBE0-D3(BJ)": [-12.3, -8.5, -5.9], "r²SCAN-D4": [-14.2, -10.2, -7.3], "ωB97M(2)": [-8.5, -5.5, -3.4], "CCSD(T)": [-7.4, -4.6, -2.6]}, "notes_on_the_results": {"doubts": ["The fastest channel, N2O → N2 + O, needs a change of spin, so its real rate may be lower by many powers of ten."]}}}}, "simulated_growth": {"about": "Simulated every 25 °C. Growth is the metal's atoms a nm² in the last cycle, and counts from 0.15. It's unlimited, as in chemical vapour deposition, if it's over 30 or if a dose of the precursor by itself still deposits over a quarter as much after 200 to 1,900 s of it, on the shared steps, which lack any traps or routes that this cycle's add. That deposit may then still be changing, by tenfold or more. What one reactant deposits otherwise is named at about that share, and etching is a net loss of the metal. Such rates assume an endless supply of gas. Self-limited growth needn't be saturated, since the cycle may clear the residues that stop a reactant by itself. A window is where growth is self-limited, the metal's share of the deposit is within 9 at.% of the film's, the precursor doesn't go on depositing with its residues, and no foreign solid is named. One is named only if it's favoured at the end of every dose (in unlimited growth, of the precursor's), among the elements and the incomplete set of compounds, nearly all binary, that were calculated. The face also has to hold over one atom a nm² of each of its foreign elements, even if only in whole ligands, so a solid may be favoured within a window too. Of several, the one that gains most for each of its atoms is named, though another may be more stable. Wherever growth passed those tests as self-limited, up to five cycles were also run with the precursor's dose 100 times as long, and likewise with that of any co-reactant with Al or Zn. The precursor's part of a deposit is its metal, and that co-reactant's is all the rest. Unless that part was then under 4.5 atoms a nm², or under 7.5 times the usual growth, whole runs followed with the dose 10 and 100 times as long, and one that swings gives its mean. A rise from one length to the next is steep if each usual dose's length adds over 0.15 atoms a nm², and over a quarter of the usual growth. Growth doesn't count as self-limited where that part passes 45 atoms a nm² (80 for the precursor on a metal, with a co-reactant of Si or B, or with one of Al or Zn where the precursor alone deposits under 0.15) with or after a steep rise, even if it then levels off. Where the hundredfold dose gave under 45, but over 13.5 and over 22.5 times the usual growth, a dose 1,000 times as long was run too, which counts only if its own rise is steep. All those runs start from the clean face, which a longer dose can poison sooner, so a rise can be missed. The amounts are given up to 400 °C, and not for the further runs. All four functionals put every checked deposition from a halide, a carbonyl or RuO4 too far uphill, by about half of its enthalpy's mean size, so a lack of growth, or etching, may be false even where they agree.", "doubt": "The precursor's carbon has no sink in the model's main runs, so any that stays shuts the face, and limits the growth by assumption. A lack of deposition by the precursor alone, or a window's upper end, is therefore no sign that it's stable. In the other limit, if its carbon can also become graphite with no barrier, which may be too easy, the precursor alone first goes on depositing at 425 °C in rev-vdW-DF2. Only bare C atoms and chains become graphite, so any other fragments can jam the face, and delay that by over 100 K. IrO3 leaves as fast as its vapour pressure in the model allows at 325 to 400 °C in rev-vdW-DF2; 500 to 625 °C in r²SCAN+rVV10; 325 to 475 °C in optB88-vdW. That rate is an upper bound, and the pressure can be several powers of ten off, so any etching, onset or end of growth there is unsure. Up to 400 °C the film is etched as IrO3 in only some functionals (400 °C in rev-vdW-DF2; 350 to 400 °C in RPBE), so that may be their error. At 350 °C that gas's vapour pressure is about 1e-5 Pa in rev-vdW-DF2, 1e-10 Pa in r²SCAN+rVV10, 1e-6 Pa in optB88-vdW and 1e6 Pa in RPBE. Whether rev-vdW-DF2 has a window rests on which adsorbates are assumed to crowd each other.", "rev-vdW-DF2": {"outcomes": {"50 to 175 °C": "no growth of Ir, with solid C favoured", "200 to 275 °C": "self-limited growth, with solid C favoured", "300 to 375 °C": "self-limited growth", "400 to 650 °C": "etching"}, "°C": [100, 150, 200, 250, 300, 350, 400], "Ir in a cycle": [0.028, 0.042, 0.33, 0.89, 1.8, 1.4, -0.72], "Ir from the precursor alone, with no sink for its carbon": [0, 0, 0, 0, 0, 0, 0], "Ir from the precursor alone, if its residues can form solids, and its carbon graphite, with no barrier": [0, 0, 0, 0, 0, 0, 0], "still_changing_in_the_last_cycle": "125 to 150 and 200 to 225 °C", "earlier_cycles_that_did_grow_where_the_last_doesn't,_if_ten_or_more": {"150 °C": 22, "175 °C": 18}, "C left in broken ligands by its first dose": [15, 14, 15, 15, 17, 18, 17], "at_175_°C_where_the_cycles_give_no_growth": {"left_on_each_nm2": {"O*": 7.8, "CHCCHC*": 3.1, "CCHC*": 0.59, "C*": 0.3}, "most_limiting_step": "CH* + O* → HCO*, in the dose and purge of N2O. Its barrier on the bare face is 1.70 eV. Made ten times faster both ways, it raises the growth a few cycles later from 0.083 to 0.36, the most of 40 tried that pile up no residue. Over the last 20 of 200 more cycles the mean growth is 0.51 with that haste, and 0.081 without."}}, "r²SCAN+rVV10": {"outcomes": {"50 to 250 °C": "no growth of Ir, with solid C favoured", "275 to 300 °C": "self-limited growth, with solid C favoured", "325 to 550 °C": "self-limited growth", "575 °C": "no growth of Ir", "600 to 650 °C": "etching"}, "°C": [100, 150, 200, 250, 300, 350, 400], "Ir in a cycle": [0.0056, 0.066, 0.03, 0.12, 1.0, 1.7, 1.7], "Ir from the precursor alone, with no sink for its carbon": [0, 0, 0, 0, 0, 0, 0], "Ir from the precursor alone, if its residues can form solids, and its carbon graphite, with no barrier": [0, 0, 0, 0, 0, 0, 0], "still_changing_in_the_last_cycle": "150 to 225 °C", "earlier_cycles_that_did_grow_where_the_last_doesn't,_if_ten_or_more": {"150 °C": 31, "175 °C": 24, "200 °C": 13, "225 °C": 32, "250 °C": 39}, "C left in broken ligands by its first dose": [15, 16, 16, 16, 18, 19, 19], "at_250_°C_where_the_cycles_give_no_growth": {"left_on_each_nm2": {"O*": 9.3, "CCHCHC*": 4.3, "C*": 0.054}, "most_limiting_step": "None was found within a few cycles, but making Ir(MeCp)(chd)* → Ir(chd)* + (MeCp)* ten times faster both ways helps later. Over the last 20 of 200 more cycles the mean growth is 0.21 with that haste, and 0.12 without. No other step was followed so long."}}, "optB88-vdW": {"outcomes": {"50 to 100 °C": "no growth of Ir, with solid C favoured", "125 to 250 °C": "self-limited growth, with solid C favoured", "275 to 400 °C": "self-limited growth", "425 to 650 °C": "etching"}, "°C": [100, 150, 200, 250, 300, 350, 400], "Ir in a cycle": [0.087, 0.5, 1.8, 2.5, 2.7, 2.4, 0.7], "Ir from the precursor alone, with no sink for its carbon": [0.018, 0, 0, 0, 0, 0, 0], "Ir from the precursor alone, if its residues can form solids, and its carbon graphite, with no barrier": [0.025, 0, 0, 0, 0, 0, 1.5], "still_changing_in_the_last_cycle": "150 °C", "C left in broken ligands by its first dose": [13, 16, 16, 17, 18, 19, 18], "at_100_°C_where_the_cycles_give_no_growth": {"left_on_each_nm2": {"O*": 7.8, "CH*": 3.6, "CCHCHCHC*": 0.83, "CHCCHC*": 0.45}, "most_limiting_step": "N2O* → N2* + O*, in the dose and purge of N2O. Its barrier on the bare face is 0.02 eV. Made ten times faster both ways, it raises the growth a few cycles later from 0.087 to 0.2, the most of 40 tried that pile up no residue. Over the last 20 of 200 more cycles the mean growth is 0.18 with that haste, and 0.083 without."}}, "RPBE": {"outcomes": {"50 to 325 °C": "no growth of Ir", "350 to 650 °C": "etching"}, "°C": [100, 150, 200, 250, 300, 350, 400], "Ir in a cycle": [0, 0, 0, -0.016, -0.075, -0.27, -0.83], "Ir from the precursor alone, with no sink for its carbon": [0, 0, 0, 0, 0, 0, 0], "Ir from the precursor alone, if its residues can form solids, and its carbon graphite, with no barrier": [0, 0, 0, 0, 0, 0, 0], "C left in broken ligands by its first dose": [0, 0, 0, 0, 0, 0, 0], "at_325_°C_where_the_cycles_give_no_growth": {"left_on_each_nm2": {"O*": 3.9}}}, "rev-vdW-DF2, if every adsorbate crowds every other": {"50 to 150 °C": "no growth of Ir, with solid C favoured", "175 °C": "no growth of Ir, with solid IrO2 favoured", "200 to 325 °C": "no growth of Ir, with solid C favoured", "350 to 375 °C": "self-limited growth, with solid C favoured", "400 to 475 °C": "etching, with solid C favoured", "500 to 650 °C": "etching"}}, "one_simulated_cycle": {"about": "Cycle 4 of rev-vdW-DF2's simulation at 350 °C, on each nm². Only the largest amounts are given.", "doses": [{"dose": "Ir(MeCp)(chd)", "gases_given_off_less_taken_up": {"H2O(g)": 4.1, "H2(g)": 3.1, "Ir(MeCp)(chd)(g)": -1.8, "CO2(g)": 1.2, "C6H6(g)": 0.42, "CO(g)": 0.064, "HCN(g)": 0.0062}, "left_after_its_purge": {"CCHCHCHC*": 3.0, "O*": 1.2, "CCHC*": 0.49, "C*": 0.24, "CCHCHC*": 0.2, "CHCCHC*": 0.16}}, {"dose": "N2O", "gases_given_off_less_taken_up": {"N2O(g)": -51, "N2(g)": 51, "CO2(g)": 18, "H2O(g)": 5.0, "O2(g)": 0.97, "IrO3(g)": 0.4, "NO(g)": 0.031}, "left_after_its_purge": {"O*": 7.8}}]}, "simulated_window_up_to_400_°C": {"rev-vdW-DF2": "300 to 375 °C", "r²SCAN+rVV10": "325 to 400 °C", "optB88-vdW": "275 to 400 °C", "RPBE": "none", "agreement": "The functionals disagree on whether there is one.", "rev-vdW-DF2, if every adsorbate crowds every other": "none", "rev-vdW-DF2, if the steps whose tops weren't found have no barrier": "300 to 375 °C", "what the precursor's own deposition leaves of each window if its carbon can also become graphite with no barrier": {"rev-vdW-DF2": "300 to 375 °C", "r²SCAN+rVV10": "325 to 400 °C", "optB88-vdW": "275 to 375 °C"}, "caveat": "Within rev-vdW-DF2's window, a long dose of the precursor by itself favours solid C. It might go on decomposing on that solid, which the model can't show, so a real window may end far lower.", "solids_within_a_cycle": "At 350 °C rev-vdW-DF2 favours solid C after Ir(MeCp)(chd), by 0.67 eV an atom; and IrO2 after N2O, by 0.17 eV an atom. The model keeps such atoms on top, for another dose to remove, so a real film may be less pure, or that solid.", "self-limited growth, without the window's other conditions": {"rev-vdW-DF2": "200 to 375 °C", "r²SCAN+rVV10": "275 to 400 °C", "optB88-vdW": "125 to 400 °C", "RPBE": "none"}}}